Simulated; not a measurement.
{"formula": "Cu2ZnSnS4", "space_group": "I-4", "property": "core-level binding energy in X-ray photoemission", "of": {"line": "Sn 3d5/2"}, "method": {"name": "HSE06 without the valence electrons' spin–orbit coupling, with a core electron taken out of one atom in a supercell of 64 atoms, and the valence electrons relaxed (ΔSCF)", "program": "dft", "known_error": "In our tests without moments, this calculation in HSE06 put 15 measured lines of elements past Ti too low by 0.4 to 2.8 eV, so only differences between one element's crystals should be set against measurements."}, "notes": ["The hole leaves the supercell charged. The DFT code adds 0.21 eV for its periodic images, with the electrons' permittivity of 9.2 to 9.3 that it gives in r²SCAN.", "Counted from the valence band's top, an energy tells as much of that top as of the atom's charge, and a spectrum that is counted from the Fermi level would lie higher.", "The energies are the calculation's own, with no measured line to set their scale. In the supercell, the DFT code's search for a lower state of the electrons was off. Satellites, vibrations and surfaces are left out.", "The remaining notes are on the crystal's structure and ground state.", "r²SCAN puts Cu's and Ag's filled d levels too high, so such a compound's gap is typically 0.6 to 1.1 eV too narrow, and can close."], "structure": {"cell": {"a": 5.414, "c": 10.823}, "sites": [["Cu", "2a", 0, 0, 0], ["Cu", "2c", 0, 0.5, 0.25], ["Zn", "2b", 0, 0, 0.5], ["Sn", "2d", 0, 0.5, 0.75], ["S", "8g", 0.2422, 0.2642, 0.3791]], "relaxed_in": "r²SCAN", "starting_structure": "a measured one from the Crystallography Open Database"}, "values": {"binding_energy_from_the_valence_band_top_eV": 483.34, "counted_from": "the valence band's top"}, "ground_state": {"method": "r²SCAN", "program": "dft", "energy_above_hull_meV_per_atom": 2, "magnetic_order": "none"}, "notes_on_the_results": {"notes": ["The same calculation in plain r²SCAN gives 486.22 eV. Part of that difference is the core's own, and alike in all of the element's crystals."]}, "run_times": {"this_property": ["HSE06 single point (8 atoms, 72 k-points): 15 s on 16 vCPUs (AMD EPYC).", "r²SCAN DFPT permittivity and Born charges with their ground state (8 atoms, 200 k-points, further k-points of its own for the field's response): 37 s on 16 vCPUs (AMD EPYC).", "pydefect, image-charge correction: 2 s on 4 vCPUs (AMD EPYC).", "HSE06 ΔSCF core-level binding energy from a ground state and a spin-polarised core-hole run (64 atoms, 9 k-points): 32 min on 32 vCPUs (AMD EPYC).", "r²SCAN single point (8 atoms, 72 k-points): 5 s on 4 vCPUs (AMD EPYC).", "r²SCAN ΔSCF core-level binding energy from a ground state and a spin-polarised core-hole run (64 atoms, 9 k-points): 98 s on 16 vCPUs (AMD EPYC).", "Together these used 18 vCPU-hours."]}}